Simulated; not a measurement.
{"formula": "Rb3La2ErSe6", "space_group": "C2/m", "property": "effective masses", "method": {"name": "r²SCAN+rVV10 without spin–orbit coupling or phonons, as the bare bands' conductivity masses, averaged over each edge's carriers at 300 K", "program": "Our DFT code and BoltzTraP2 26.3.1", "known_error": "We have no test with 4f electrons in the core, and in our tests against HSE06 with spin–orbit coupling, r²SCAN's mean masses were 8% off for the electrons of 12 semiconductors and 13% off for the holes of nine, which were mostly too light."}, "notes": ["A carrier's mass is the harmonic mean over directions.", "The distance to the next band is the least at one k-point, among the states within 0.1 eV of the edge.", "Real 4f levels, which are left out, can lie within the gap, and then take the place of a band edge.", "Coordinates of k are in the reciprocal axes of the conventional cell.", "The remaining notes are on the crystal's structure and ground state.", "Er is calculated as trivalent, with its 4f electrons held in the core, so their moment and levels are left out. Its PAW file is pslibrary's, regenerated with an added f projector that was set by agreement with VASP.", "The gap in r²SCAN+rVV10 is usually too narrow, but the 4f levels that are left out, above all Pr's and Tb's, can really lie inside a wide gap, and make the real one narrower still."], "structure": {"cell": {"a": 7.526, "b": 13.035, "c": 8.278, "beta": 107.67}, "sites": [["Rb", "2a", 0, 0, 0], ["Rb", "4g", 0, 0.3307, 0], ["La", "4h", 0, 0.1664, 0.5], ["Er", "2d", 0, 0.5, 0.5], ["Se", "4i", 0.2487, 0, 0.7021], ["Se", "8j", 0.2265, 0.3405, 0.7012]], "relaxed_in": "r²SCAN+rVV10", "starting_structure": "a calculated one from the Alexandria database"}, "values": {"electron_mass_mₑ": 0.62, "electron_masses_by_direction_mₑ": {"along b": 0.58, "at 8° from a": 0.59, "at 8° from the normal to the ab plane": 0.7}, "electron_density_of_states_mass_mₑ": 1.4, "effective_density_of_conduction_states_at_300_K_per_cm3": 4.2e+19, "conduction_bottom_at": "zone-boundary point k = (0, 1, 0)", "distance_to_the_next_conduction_band_eV": 0.24, "hole_mass_mₑ": 1.0, "hole_masses_by_direction_mₑ": {"along a": 0.73, "along b": 0.74, "normal to the ab plane": 3.6}, "hole_density_of_states_mass_mₑ": 1.8, "effective_density_of_valence_states_at_300_K_per_cm3": 6.1e+19, "valence_top_at": "Γ", "distance_to_the_next_valence_band_eV": 0.0}, "ground_state": {"method": "r²SCAN+rVV10", "program": "our DFT code", "energy_above_hull_meV_per_atom": 9, "magnetic_order_without_4f_moments": "none"}, "notes_on_the_results": {"notes": ["Two bands meet at the valence top, to within 5 meV."]}, "run_times": {"this_property": ["Our DFT code, r²SCAN+rVV10 single point with band energies, 6 runs (12 atoms, 3×3×3 k-mesh): from 5 s (bands at 55 k-points) to 60 s (bands at 320 k-points) on 16 vCPUs, summing to 2.2 min.", "BoltzTraP2, band interpolation and Boltzmann transport (12 atoms, 9 bands, 722 irreducible k-points): 29 s on 4 vCPUs (AMD EPYC).", "Together these used 37 vCPU-minutes."]}}